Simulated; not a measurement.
{"material": "Pm-3m Ba₃SnO(100) on Pm-3m RuAl(100)", "family": "joints between two conductors", "design": {"substrate": "RuAl", "film": "Ba3SnO", "fit": 1}, "method": "One abrupt interface between two stoichiometric slabs in vacuum, at 0 K, with the film strained to the substrate. Indices are on the axes of each space group's standard setting. Each crystal was relaxed beforehand in r²SCAN+rVV10 in VASP. The learned potential PET-MAD ranked its faces and endings, and with D3 chose the arrangement, and but for magnetic metals and some other magnets set the film's thinning and inner displacements and each slab's far face, which DFT holds as they are. r²SCAN+rVV10 in our DFT code (PAW, 480 eV, dipole correction) relaxed up to 6 Å on each side of the interface, and the same atoms of each slab alone, for up to three pairs of endings. The values are those of the pair with the highest work of separation less the cost of its two cuts, which is the potential's less what the bare slabs gain in DFT.", "check_against_measurements": {"summary": "The works were compared with published values for 30 pairs. The 6 pairs of solid elements, whose values rest on estimated surface energies, were 0.27 J/m² off (root mean square), but the 24 of a metal on a carbide, nitride or boride, mostly measured as liquid drops and then raised by 28% (the median by which the solid metals' calculated surface energies exceed their liquids' measured surface tensions), were 1.3 J/m² too high on average, and their differences hardly beat predicting none (1.15 against 1.26 J/m²). The work functions of 41 faces, nearly all of elements, were 0.31 eV off, and 0.11 eV too low on average. Works between other compounds, and the distance, are unchecked. About a fifth of the library was added after this comparison: most of its magnets, ordered alloys and semimetals, every crystal of over 24 atoms, and those with Pr, Nd or a noble gas.", "properties": {"work of separation": {"bar": "missed, with an error in a change of 1.18 J/m², against a bar of 0.45 and 1.44 for predicting no change", "least_change_taken_as_resolved": "1.45 J/m²"}, "contact potential": {"bar": "missed, with an error in a change of 0.41 eV, against a bar of 0.30 and 0.82 for predicting no change", "least_change_taken_as_resolved": "0.45 eV"}}}, "warnings": ["Nothing tests how far the two crystals would react in time, or whether this interface could be grown. Other faces, endings or oxygen contents can give very different values."], "caution": "Some of these results are doubtful; see the notes after them.", "substrate": {"formula": "RuAl", "space_group": "Pm-3m", "lattice_lengths_A": [2.979, 2.979, 2.979], "face": "(100)", "cells_in_the_ending": 1, "outer_planes_before_relaxing": "Ru, Al at 1.5 Å, Ru at 3.0 Å", "on_the_relaxed_bare_face": "each element's outermost atom lies at a depth of 0.0 Å for Ru and 1.2 Å for Al", "bare_work_function_eV": 4.44}, "film": {"formula": "Ba3SnO", "space_group": "Pm-3m", "lattice_lengths_A": [5.438, 5.438, 5.438], "face": "(100)", "cells_in_the_ending": 1, "outer_planes_before_relaxing": "BaSn, Ba₂O at 2.7 Å", "on_the_relaxed_bare_face": "each element's outermost atom lies at a depth of 0.0 Å for Ba, 0.5 Å for Sn and 2.8 Å for O", "note": "The lattice lengths are the unstrained crystal's, and the bare levels the strained film's.", "bare_work_function_eV": 3.01}, "fit": "4 cells of Ba₃SnO(100) on 13 of RuAl(100), with [001] along [032], in 115.3 Å² and 164 atoms; the film is strained by −1.2% and −1.2% in the plane and +1.1% along its normal", "values": {"work_of_separation_J_per_m2": 2.74, "shortest_distance_across_A": 2.38, "contact_potential_eV": -1.43}, "standard_errors": {}, "definitions": {"work_of_separation_J_per_m2": "The energy to part the interface into two relaxed slabs, with the film still strained.", "shortest_distance_across_A": "The shortest distance between an atom of the substrate and one of the film.", "contact_potential_eV": "The film's work function less the substrate's, on the bare faces that join."}, "search": ["the learned potential PET-MAD, with D3's dispersion, relaxed 32 placings of 4 pairs of endings, and has a work of separation of 2.81 J/m² for this one", "RuAl ends, before relaxing and in one cell of its face, in Ru, Al at 1.5 Å, Ru at 3.0 Å", "Ba₃SnO ends, before relaxing and in one cell of its face, in BaSn, Ba₂O at 2.7 Å"], "other_endings": ["in the same DFT with Ba₃SnO ending in Ba₂O, BaSn at 2.7 Å, which ranks 0.52 J/m² behind: contact potential −1.80 eV and work of separation 2.23 J/m², with a bare work function of 2.65 eV for Ba₃SnO and O–Ru nearest across (its joined cell's furthest atom, of Ru, moved 0.67 Å)"], "bonding": "shortest distance across 2.38 Å (Ba–Ru, the film's atom first); contacts within 1.17 times their covalent radii and 0.7 Å of both atoms' shortest: Ba–Ru 7.8 per nm² at 2.38–3.07 Å, Sn–Ru 13.9 per nm² at 2.66–3.02 Å, Ba–Al 0.9 per nm² at 3.43 Å", "structure": {"cell_A": [[-8.936, -5.957, 0.0], [5.957, -8.936, 0.0], [0.0, 0.0, 40.32]], "symbols": "Al Ru Al Ru Al Ru Al Ru Al Ru Al Ru Al Ru Al Ru Al Ru Al Ru Al Ru Al Ru Al Ru Al Ru Al Ru Al Ru Al Ru Al Ru Al Ru Al Ru Al Ru Al Ru Al Ru Al Ru Al Ru Al Ru Al Ru Al Ru Al Ru Al Ru Al Ru Al Ru Al Ru Al Ru Al Ru Al Ru Al Ru Al Ru Al Ru Al Ru Al Ru Al Ru Al Ru Al Ru Al Ru Al Ru Al Ru Al Ru Al Ru Al Ru Al Ru Al Ru Ba Ba O Ba Sn Ba Ba O Ba Sn Ba Ba O Ba Sn Ba Ba O Ba Sn Ba Ba O Ba Sn Ba Ba O Ba Sn Ba Ba O Ba Sn Ba Ba O Ba Sn Ba Ba O Ba Sn Ba Ba O Ba Sn Ba Ba O Ba Sn Ba Ba O Ba Sn", "substrate_atoms": 104, "positions_from_the_learned_potential_A": [[-4.47, -7.45, 7.18], [-5.96, -8.94, 8.44], [-4.47, -7.45, 10.0], [-5.96, -8.94, 11.45], [-4.48, -7.43, 12.94], [-6.03, -8.87, 14.39], [-4.6, -7.39, 15.94], [-6.26, -8.99, 17.35], [-4.47, -4.47, 7.18], [-5.96, -5.96, 8.44], [-4.47, -4.47, 10.0], [-5.96, -5.96, 11.45], [-4.47, -4.47, 12.94], [-5.97, -5.9, 14.47], [-4.47, -4.47, 16.17], [-6.19, -5.96, 17.56], [-1.49, -10.42, 7.18], [-2.98, -11.92, 8.44], [-1.49, -10.43, 10.0], [-2.98, -11.91, 11.45], [-1.46, -10.4, 12.94], [-2.92, -11.84, 14.39], [-1.37, -10.34, 15.96], [-3.03, -11.6, 17.33], [-1.49, -7.45, 7.18], [-2.98, -8.94, 8.44], [-1.49, -7.45, 10.0], [-2.98, -8.94, 11.45], [-1.52, -7.47, 12.94], [-3.0, -8.92, 14.47], [-1.6, -7.53, 15.96], [-3.49, -9.19, 17.4], [-1.49, -4.47, 7.18], [-2.98, -5.96, 8.44], [-1.49, -4.47, 10.0], [-2.98, -5.96, 11.45], [-1.51, -4.48, 12.94], [-3.03, -5.97, 14.47], [-1.55, -4.6, 15.94], [-2.97, -6.18, 17.56], [-1.49, -1.49, 7.18], [-2.98, -2.98, 8.44], [-1.49, -1.49, 10.0], [-2.98, -2.98, 11.45], [-1.46, -1.52, 12.94], [-2.97, -3.03, 14.47], [-1.4, -1.61, 15.96], [-2.76, -2.97, 17.56], [1.49, -10.42, 7.18], [0.0, -11.92, 8.44], [1.49, -10.43, 10.0], [0.0, -11.91, 11.45], [1.5, -10.44, 12.94], [0.05, -11.91, 14.47], [1.62, -10.49, 15.93], [-0.02, -11.69, 17.56], [1.49, -7.45, 7.18], [0.0, -8.94, 8.44], [1.49, -7.45, 10.0], [0.0, -8.94, 11.45], [1.47, -7.49, 12.89], [0.03, -8.95, 14.46], [1.64, -7.47, 15.66], [0.52, -8.69, 17.41], [1.49, -4.47, 7.18], [0.0, -5.96, 8.44], [1.49, -4.47, 10.0], [0.0, -5.96, 11.45], [1.44, -4.45, 12.89], [-0.06, -6.03, 14.39], [1.46, -4.62, 15.66], [0.06, -6.26, 17.34], [-7.45, -7.45, 7.18], [0.0, -2.98, 8.44], [-7.45, -7.45, 10.0], [0.0, -2.98, 11.45], [-7.47, -7.41, 12.94], [-0.01, -3.01, 14.47], [-7.53, -7.33, 15.97], [0.25, -3.5, 17.41], [-1.49, -13.4, 7.18], [0.0, -0.0, 8.44], [-1.49, -13.4, 10.0], [-8.94, -5.96, 11.45], [-1.47, -13.39, 12.94], [-2.97, -14.87, 14.47], [-1.43, -13.27, 15.94], [-3.23, -14.37, 17.4], [4.47, -7.45, 7.18], [2.98, -8.94, 8.44], [4.47, -7.45, 10.0], [2.98, -8.94, 11.45], [4.52, -7.46, 12.89], [3.05, -9.0, 14.38], [4.49, -7.29, 15.66], [3.28, -8.89, 17.31], [-4.47, -10.42, 7.18], [2.98, -5.96, 8.44], [-4.47, -10.43, 10.0], [2.98, -5.96, 11.45], [-4.45, -10.38, 12.89], [2.98, -5.96, 14.23], [-4.62, -10.4, 15.66], [2.97, -5.96, 17.09], [1.51, -3.73, 33.14], [-6.69, -5.97, 33.14], [0.02, -1.49, 32.95], [0.01, -1.49, 30.38], [-5.19, -8.19, 30.56], [1.51, -3.72, 27.63], [-6.68, -5.96, 27.63], [0.02, -1.49, 27.63], [0.02, -1.49, 24.89], [-5.19, -8.19, 24.89], [1.25, -3.87, 22.08], [-6.53, -6.18, 22.19], [0.02, -1.5, 22.23], [-0.01, -1.48, 19.37], [-4.91, -7.78, 19.27], [-2.96, -6.7, 33.14], [-2.22, -2.99, 33.14], [-4.45, -4.47, 32.95], [-4.45, -4.47, 30.38], [-0.72, -5.21, 30.56], [-2.96, -6.7, 27.63], [-2.21, -2.98, 27.63], [-4.45, -4.47, 27.63], [-4.45, -4.47, 24.89], [-0.72, -5.21, 24.89], [-2.75, -6.55, 22.19], [-2.36, -2.77, 22.2], [-4.46, -4.47, 22.35], [-4.47, -4.46, 19.6], [-1.15, -4.92, 19.28], [4.49, -8.19, 33.14], [-3.71, -10.43, 33.14], [3.0, -5.96, 32.95], [2.99, -5.96, 30.38], [-2.21, -12.66, 30.56], [4.49, -8.19, 27.63], [-3.7, -10.43, 27.63], [3.0, -5.96, 27.63], [3.0, -5.95, 24.89], [-2.21, -12.66, 24.89], [4.75, -8.05, 22.22], [-3.85, -10.16, 22.16], [3.0, -5.96, 22.14], [3.07, -6.04, 19.47], [-1.84, -12.95, 19.28], [0.02, -11.17, 33.14], [0.76, -7.46, 33.14], [-1.47, -8.94, 32.95], [-1.48, -8.94, 30.38], [2.26, -9.68, 30.56], [0.02, -11.17, 27.63], [0.77, -7.45, 27.63], [-1.47, -8.93, 27.63], [-1.47, -8.93, 24.89], [2.26, -9.68, 24.89], [-0.21, -11.32, 22.19], [0.9, -7.71, 22.14], [-1.48, -8.94, 22.23], [-1.48, -8.93, 19.38], [1.96, -10.07, 19.28]], "relaxed_positions_A": [[-4.47, -7.45, 7.18], [-5.96, -8.94, 8.44], [-4.47, -7.45, 10.0], [-5.96, -8.94, 11.45], [-4.48, -7.44, 12.94], [-6.04, -8.87, 14.4], [-4.61, -7.38, 15.94], [-6.23, -9.02, 17.34], [-4.47, -4.47, 7.18], [-5.96, -5.96, 8.44], [-4.47, -4.47, 10.0], [-5.96, -5.96, 11.45], [-4.47, -4.47, 12.93], [-5.97, -5.9, 14.48], [-4.47, -4.47, 16.2], [-6.2, -5.96, 17.57], [-1.49, -10.42, 7.18], [-2.98, -11.92, 8.44], [-1.49, -10.43, 10.0], [-2.98, -11.91, 11.45], [-1.46, -10.4, 12.94], [-2.91, -11.84, 14.4], [-1.39, -10.34, 15.97], [-3.06, -11.64, 17.33], [-1.49, -7.45, 7.18], [-2.98, -8.94, 8.44], [-1.49, -7.45, 10.0], [-2.98, -8.94, 11.45], [-1.52, -7.47, 12.94], [-3.0, -8.92, 14.48], [-1.59, -7.53, 15.97], [-3.47, -9.19, 17.4], [-1.49, -4.47, 7.18], [-2.98, -5.96, 8.44], [-1.49, -4.47, 10.0], [-2.98, -5.96, 11.45], [-1.5, -4.49, 12.94], [-3.04, -5.97, 14.48], [-1.56, -4.61, 15.94], [-2.97, -6.2, 17.57], [-1.49, -1.49, 7.18], [-2.98, -2.98, 8.44], [-1.49, -1.49, 10.0], [-2.98, -2.98, 11.45], [-1.46, -1.52, 12.94], [-2.97, -3.04, 14.48], [-1.41, -1.59, 15.97], [-2.74, -2.97, 17.57], [1.49, -10.42, 7.18], [0.0, -11.92, 8.44], [1.49, -10.43, 10.0], [0.0, -11.91, 11.45], [1.51, -10.44, 12.94], [0.06, -11.9, 14.47], [1.63, -10.5, 15.94], [-0.0, -11.67, 17.57], [1.49, -7.45, 7.18], [0.0, -8.94, 8.44], [1.49, -7.45, 10.0], [0.0, -8.94, 11.45], [1.47, -7.5, 12.9], [0.03, -8.96, 14.48], [1.63, -7.47, 15.67], [0.5, -8.69, 17.4], [1.49, -4.47, 7.18], [0.0, -5.96, 8.44], [1.49, -4.47, 10.0], [0.0, -5.96, 11.45], [1.44, -4.45, 12.9], [-0.06, -6.04, 14.4], [1.47, -4.61, 15.67], [0.09, -6.24, 17.34], [-7.45, -7.45, 7.18], [0.0, -2.98, 8.44], [-7.45, -7.45, 10.0], [0.0, -2.98, 11.45], [-7.47, -7.41, 12.94], [-0.02, -3.01, 14.48], [-7.53, -7.35, 15.97], [0.25, -3.47, 17.4], [-1.49, -13.4, 7.18], [0.0, -0.0, 8.44], [-1.49, -13.4, 10.0], [-8.94, -5.96, 11.45], [-1.48, -13.39, 12.94], [-2.96, -14.87, 14.48], [-1.42, -13.26, 15.94], [-3.23, -14.4, 17.4], [4.47, -7.45, 7.18], [2.98, -8.94, 8.44], [4.47, -7.45, 10.0], [2.98, -8.94, 11.45], [4.52, -7.47, 12.9], [3.06, -9.0, 14.4], [4.49, -7.3, 15.67], [3.26, -8.85, 17.34], [-4.47, -10.42, 7.18], [2.98, -5.96, 8.44], [-4.47, -10.43, 10.0], [2.98, -5.96, 11.45], [-4.45, -10.37, 12.9], [2.98, -5.96, 14.24], [-4.61, -10.41, 15.67], [2.98, -5.96, 17.09], [1.49, -3.73, 33.19], [-6.7, -5.97, 33.19], [0.0, -1.5, 33.0], [-0.0, -1.5, 30.43], [-5.21, -8.2, 30.61], [1.49, -3.72, 27.69], [-6.7, -5.96, 27.69], [0.0, -1.49, 27.69], [0.0, -1.49, 24.94], [-5.21, -8.19, 24.94], [1.22, -3.88, 22.16], [-6.54, -6.19, 22.18], [0.0, -1.49, 22.28], [0.01, -1.49, 19.41], [-4.9, -7.78, 19.28], [-2.98, -6.71, 33.19], [-2.23, -2.99, 33.19], [-4.46, -4.48, 33.0], [-4.47, -4.47, 30.43], [-0.74, -5.22, 30.61], [-2.98, -6.7, 27.69], [-2.23, -2.98, 27.69], [-4.46, -4.47, 27.69], [-4.47, -4.47, 24.94], [-0.74, -5.21, 24.94], [-2.75, -6.54, 22.18], [-2.39, -2.76, 22.18], [-4.46, -4.47, 22.4], [-4.47, -4.47, 19.63], [-1.16, -4.9, 19.28], [4.47, -8.2, 33.19], [-3.72, -10.44, 33.19], [2.98, -5.97, 33.0], [2.98, -5.96, 30.43], [-2.23, -12.66, 30.61], [4.47, -8.19, 27.69], [-3.72, -10.43, 27.69], [2.98, -5.96, 27.69], [2.98, -5.96, 24.94], [-2.23, -12.66, 24.94], [4.74, -8.04, 22.15], [-3.87, -10.15, 22.18], [2.98, -5.96, 22.22], [2.99, -5.95, 19.47], [-1.82, -12.97, 19.28], [0.0, -11.18, 33.19], [0.74, -7.46, 33.19], [-1.49, -8.94, 33.0], [-1.49, -8.94, 30.43], [2.24, -9.68, 30.61], [0.0, -11.17, 27.69], [0.75, -7.45, 27.69], [-1.49, -8.94, 27.69], [-1.49, -8.94, 24.94], [2.24, -9.68, 24.94], [-0.22, -11.33, 22.18], [0.9, -7.72, 22.15], [-1.48, -8.94, 22.28], [-1.49, -8.94, 19.41], [1.92, -10.09, 19.28]], "largest_force_eV_per_A": 0.039}, "notes_on_the_results": {"warnings": ["Ba₃SnO has few states at its Fermi level, which its faces, strain or doping can therefore move, and it's calculated without spin–orbit coupling."]}, "run_times": ["structure search with the learned potential PET-MAD and D3 (164 atoms): 237 s on 16 vCPUs (AMD EPYC).", "r²SCAN+rVV10 relaxation of a slab in our DFT code, 3 runs (60 to 164 atoms): 206 to 4,135 s each on 16 vCPUs (AMD EPYC).", "r²SCAN+rVV10 single point of a slab in our DFT code (164 atoms): 940 s on 60 vCPUs (AMD EPYC).", "r²SCAN+rVV10 relaxation of a slab in our DFT code, 2 runs (104 to 164 atoms): 282 to 1,224 s each on 16 vCPUs (AMD EPYC).", "r²SCAN+rVV10 single point of a slab in our DFT code (104 atoms): 181 s on 16 vCPUs (AMD EPYC).", "r²SCAN+rVV10 single point of a slab in our DFT code, 2 runs (60 atoms): 438 to 513 s each on 16 vCPUs (AMD EPYC).", "r²SCAN+rVV10 single point of a slab in our DFT code (164 atoms): 287 s on 60 vCPUs (Intel Xeon)."]}